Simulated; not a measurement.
{"formula": "CuMg30NiO32", "space_group": "P4/mmm", "property": "magnetic ground state among collinear orders", "method": {"name": "r²SCAN+U (U = 3 eV on Cu and 2.4 eV on Ni)", "program": "dft", "known_error": "On oxides and halides with a U in our tests, it told rightly whether a magnet has a net moment or is an antiferromagnet in 158 of 184, missed measured ordered moments by 0.3 μB on average, and gave an order to 10 of 11 that really have none. Its competing phases and elements may have used any of our builds. Put on one zero, their energies agreed within 0.13 meV per atom in nine of ten, but about one magnetic run in fifty ended in another state."}, "notes": ["The moments are spins alone, and a site's is that within a sphere whose radius is about 0.4 of its atom's shortest bond.", "A label such as O1 counts that element's sites, in the structure's order.", "In our tests on ten oxides and oxychlorides of divalent Cu, the gap in r²SCAN with a U missed measured ones by 0.4 eV on average, and was from 1.0 too narrow to 0.4 too wide.", "Where Cu is beyond divalent, the gap and the moments can be false: r²SCAN with a U gave both to LaCuO₃, whose films are paramagnetic metals (Wang et al., arXiv:2504.07369, 2025)."], "caution": "Some of these results are doubtful; see the notes after them.", "structure": {"cell": {"a": 8.389, "c": 8.45}, "sites": [["Cu", "1a", 0, 0, 0], ["Mg", "1c", 0.5, 0.5, 0], ["Mg", "1d", 0.5, 0.5, 0.5], ["Mg", "2e", 0, 0.5, 0.5], ["Mg", "2f", 0, 0.5, 0], ["Mg", "4j", 0.2493, 0.2493, 0], ["Mg", "4k", 0.2493, 0.2493, 0.5], ["Mg", "8s", 0.2476, 0, 0.2516], ["Mg", "8t", 0.2496, 0.5, 0.2502], ["Ni", "1b", 0, 0, 0.5], ["O", "2g", 0, 0, 0.2604], ["O", "2h", 0.5, 0.5, 0.2494], ["O", "4i", 0, 0.5, 0.2485], ["O", "4l", 0.2469, 0, 0], ["O", "4m", 0.2535, 0, 0.5], ["O", "4n", 0.2491, 0.5, 0], ["O", "4o", 0.2501, 0.5, 0.5], ["O", "8r", 0.2497, 0.2497, 0.2497]], "relaxed_in": "r²SCAN+U (U = 3 eV on Cu and 2.4 eV on Ni)", "starting_structure": "a calculated one from the Materials Project"}, "values": {"magnetic_order": "ferromagnetic", "kind_of_order_is_decided_in_this_method": false, "net_moment_μB_per_formula_unit": 3.0, "magnetisation_T": 0.059, "site_moments_μB": {"Cu": 0.72, "Ni": 1.67, "O1": 0.04, "O4": 0.07, "O5": 0.04}, "list_of_orders": [{"order": "spins opposed in none of the Cu–Ni pairs at 4.23 Å and all of the Cu–Cu pairs at 8.39 Å", "energy_meV_per_magnetic_atom": -0.1}, {"order": "spins opposed in none of the Cu–Ni pairs at 4.23 Å and half of the Cu–Cu pairs at 8.39 Å", "energy_meV_per_magnetic_atom": -0.1}, {"order": "parallel spins", "energy_meV_per_magnetic_atom": 0}, {"order": "spins opposed in all of the Cu–Ni pairs at 4.23 Å and half of the Cu–Cu pairs at 8.39 Å", "energy_meV_per_magnetic_atom": 3.8}, {"order": "Cu opposed to Ni (spins opposed in all of the Cu–Ni pairs at 4.23 Å and none of the Cu–Cu pairs at 8.39 Å)", "energy_meV_per_magnetic_atom": 3.8}]}, "ground_state": {"method": "r²SCAN+U", "program": "dft", "energy_above_hull_meV_per_atom": 7}, "notes_on_the_results": {"notes": ["By their coarse meshes of k-points, the list's energies can be several meV off.", "The magnetic order is undecided, since the lowest states are too close to rank with confidence. One of them has opposed spins and no net moment, and the values are for another. The pairs that O bridges at over 140° are Cu–O–Ni at 4.23 Å (180°).", "No state is clearly lower than this one, of those found from ten collinear starts. The list's distances and energies, per Cu or Ni atom, are from rougher runs with fewer k-points, on the structure relaxed from parallel spins. With the full k-points, and relaxed only where that promised a gain, the best other state lies 0.1 meV per Cu or Ni atom lower. That is so slight that parallel spins are shown by convention. In the rougher runs, an opposed order at +1.8 meV per Cu or Ni atom has a gap in r²SCAN+U that is 0.09 eV wider than parallel spins'. The list leaves out further states, from +1.8 up.", "The electrons with a U may settle in several states, and this is the lowest that a search found in this cell."]}}